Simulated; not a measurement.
{"formula": "GaBO3", "space_group": "R-3c", "property": "an insulator's gap by self-consistent GW, with excitons in the screening", "method": {"name": "QSGW with the vertex, starting from the crystal as relaxed in r²SCAN", "program": "VASP 6.6.1; our DFT code", "as_run": ["QSGW with the vertex, by VASP on top of our DFT code's G₀W₀, on the structure that r²SCAN relaxed in our DFT code, without spin–orbit coupling or phonons. Starting from HSE06, the levels and orbitals are iterated in both G and the screening, first plainly and then with the attraction between electrons and holes in the screening."], "by_quantity": ["band gap, least direct gap: QSGW with the vertex"], "in_general": "Quasiparticle self-consistent GW, with a vertex that adds the attraction between electrons and holes to its screening, and so removes most of plain QSGW's excess. A like method missed measured gaps by 0.3 eV on average over 101 crystals (Großmann and colleagues, 2025). Spin–orbit coupling and phonons, which both narrow gaps, are left out. Our DFT code calculates the first step and VASP the further cycles. Our own scripts extrapolate the first step in plane waves and k-points, add the cycles' change, corrected for their coarse mesh, and interpolate onto denser bands.", "caveats": ["The vertex's step is from 16 k-points, with 34 filled bands and 18 empty ones. The numerical error is about ±0.35 eV, its largest part from the vertex's bands and cycles."]}, "notes": ["QSGW with the vertex, by VASP on top of our DFT code's G₀W₀, on the structure that r²SCAN relaxed in our DFT code, without spin–orbit coupling or phonons. Starting from HSE06, the levels and orbitals are iterated in both G and the screening, first plainly and then with the attraction between electrons and holes in the screening.", "The attraction between electrons and holes makes the electrons screen more strongly, and that is what narrows the gap."], "values": {"band_gap_by_QSGW_with_the_vertex_in_eV": 8.09, "least_direct_gap_by_QSGW_with_the_vertex_in_eV": 8.09}, "structure": {"cell": {"a": 4.572, "c": 14.198}, "sites": [["Ga", "6b", 0, 0, 0], ["B", "6a", 0, 0, 0.25], ["O", "18e", 0.301, 0, 0.25]], "relaxed_in": "r²SCAN", "starting_structure": "a measured one from the Crystallography Open Database"}, "notes_on_the_results": {"notes": ["Band gap by QSGW with the vertex: 8.09 eV, direct, at Γ. Other k-points, in another valley or along a flat band, lie so near an edge in energy that whether the gap is direct is too close to tell. Taken at face value, the valence band is 0.01 eV lower at a point near k = (0.13, 0, 0.33) than at Γ. Here k is in the reciprocal axes of the conventional cell.", "Between the two edge states HSE06 gives a gap of 6.26 eV, one step of GW from it gives 7.76, QSGW gives 8.68 and QSGW with the vertex gives 8.09."], "on_the_method": {"uncertainty_of_the_calculation": {"band gap": "0.35 eV"}}}, "run_times": {"this_calculation": ["Our DFT code, G₀W₀@HSE06 quasiparticle energies with their ground state, 2 runs (10 atoms, 229 bands, 100 eV screening cutoff): 34 s (32 k-points) and 52 s (4×4×4 k-mesh) on 4 vCPUs (Intel Xeon).", "Our DFT code, G₀W₀@r²SCAN quasiparticle energies with their ground state, 3 runs (10 atoms, 2×2×2 k-mesh): from 11 s (229 bands, 100 eV screening cutoff) to 29 s (858 bands, 260 eV screening cutoff) on 4 vCPUs (Intel Xeon), summing to 60 s.", "Our DFT code, G₀W₀@r²SCAN quasiparticle energies with their ground state (10 atoms, 2×2×2 k-mesh, 1,599 bands, 400 eV screening cutoff): 32 s on 16 vCPUs (Intel Xeon).", "Our DFT code, r²SCAN single point with band energies (10 atoms, 100 k-points, bands at 9 k-points): 5 s on 4 vCPUs (Intel Xeon)."]}}